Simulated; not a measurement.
{"formula": "ZnPSeS2", "space_group": "C2/m", "property": "Seebeck coefficient against doping and temperature", "of": {"carriers": "electrons"}, "method": {"name": "Boltzmann equation at a constant relaxation time, on HSE06's bands with spin–orbit coupling, as our own script fitted them to its levels and r²SCAN's", "program": "The DFT code and BoltzTraP2 26.3.1", "known_error": "In our only tests with gaps over 1 eV in r²SCAN, on three oxides and TiCoSb, whose gaps reach 2.2 eV, it fell short of all 14 measured coefficients, typically by a third."}, "notes": ["BoltzTraP2 interpolated the bands from 294 k-points that symmetry leaves distinct, and misses further points near the edges by about 1 meV.", "Each mass is that of one parabolic band with as many electrons and the same conductivity or Seebeck coefficient.", "The values without an axis are for grains of all orientations side by side. In so low a symmetry the axes are the conductivity's principal ones, which are found anew at each doping and temperature.", "While one sign of carrier conducts, the coefficient depends on how the relaxation time changes with energy, and not on its length. The second set of values has scattering in proportion to the density of states, which in doped crystals missed measurements by more, nearly always falling short, and sometimes had the wrong sign.", "Doping only moves the Fermi level in the static crystal's bands, which is crude at 10²¹ per cm³. Phonon drag and polarons are left out, and whether the crystal can be so doped or so heated isn't calculated.", "The remaining notes are on the crystal's structure and ground state.", "The gap in r²SCAN+rVV10 is typically 20 to 30% too narrow, by our tests."], "values": {"net_doping_per_cm3": [1e+18, 1e+19, 1e+20, 1e+21], "seebeck_coefficient_microvolt_per_K": {"300 K": [-334, -153, -58, -53], "600 K": [-443, -254, -134, -96], "900 K": [-553, -362, -213, -131]}, "seebeck_coefficient_with_scattering_by_density_of_states_microvolt_per_K": {"300 K": [-281, -110, 15, 2], "600 K": [-369, -179, -18, 21], "900 K": [-435, -240, -66, 26]}, "seebeck_coefficient_by_axis_microvolt_per_K": {"best conducting": {"300 K": [-334, -153, -60, -59], "600 K": [-446, -258, -141, -102], "900 K": [-561, -370, -223, -136]}, "second": {"300 K": [-335, -154, -56, -51], "600 K": [-442, -253, -129, -97], "900 K": [-549, -358, -209, -135]}, "third": {"300 K": [-332, -150, -60, -36], "600 K": [-439, -250, -130, -72], "900 K": [-540, -348, -196, -101]}}, "conductivity_over_relaxation_time_1e18_per_ohm_m_s": {"300 K": [0.1, 1.0, 8.1, 42], "600 K": [0.092, 0.89, 7.1, 40], "900 K": [0.071, 0.69, 5.8, 37]}, "conductivity_over_relaxation_time_by_axis_1e18_per_ohm_m_s": {"best conducting": {"300 K": [0.13, 1.3, 11, 62], "600 K": [0.12, 1.2, 9.4, 59], "900 K": [0.094, 0.92, 7.9, 54]}, "second": {"300 K": [0.13, 1.2, 10, 48], "600 K": [0.11, 1.1, 8.7, 46], "900 K": [0.087, 0.85, 7.0, 43]}, "third": {"300 K": [0.049, 0.47, 3.6, 17], "600 K": [0.043, 0.41, 3.2, 16], "900 K": [0.032, 0.31, 2.5, 14]}}, "fermi_level_above_the_conduction_band_bottom_eV": {"300 K": [-0.03, 0.05, 0.23, 0.44], "600 K": [-0.13, 0.0, 0.19, 0.41], "900 K": [-0.27, -0.09, 0.12, 0.38]}, "conductivity_mass_in_electron_masses": {"300 K": [0.27, 0.28, 0.35, 0.67], "600 K": [0.31, 0.32, 0.4, 0.7], "900 K": [0.4, 0.41, 0.48, 0.76]}, "seebeck_mass_in_electron_masses": {"300 K": [0.29, 0.29, 0.43, 1.8], "600 K": [0.34, 0.35, 0.56, 1.7], "900 K": [0.53, 0.55, 0.77, 1.7]}, "highest_power_factor_over_relaxation_time_1e10_W_per_m_K2_s": {"300 K": 12, "600 K": 37, "900 K": 64}, "doping_at_that_power_factor_per_cm3": {"300 K": 1e+21, "600 K": 1e+21, "900 K": 1e+21}, "seebeck_coefficient_at_that_power_factor_microvolt_per_K": {"300 K": -53, "600 K": -96, "900 K": -131}, "with_a_coefficient_of_at_least_100_microvolt_per_K": {"highest_power_factor_over_relaxation_time_1e10_W_per_m_K2_s": {"300 K": 2.4, "600 K": 36}, "doping_at_that_power_factor_per_cm3": {"300 K": 1e+19, "600 K": 9e+20}, "seebeck_coefficient_at_that_power_factor_microvolt_per_K": {"300 K": -128, "600 K": -100}}, "gap_of_these_bands_eV": 2.78}, "structure": {"cell": {"a": 6.109, "b": 10.396, "c": 6.917, "beta": 106.89}, "sites": [["Zn", "4g", 0, 0.1693, 0], ["P", "4i", 0.4376, 0, 0.8336], ["Se", "4i", 0.2464, 0, 0.2564], ["S", "8j", 0.2442, 0.3345, 0.2394]], "relaxed_in": "r²SCAN+rVV10", "starting_structure": "a calculated one, made by putting other elements into a structure from the Materials Project or the Crystallography Open Database and relaxing it with the learned potential PET-OMat"}, "ground_state": {"method": "r²SCAN+rVV10", "program": "dft", "energy_above_hull_meV_per_atom": 5, "magnetic_order": "none"}, "notes_on_the_results": {"notes": ["The bands are r²SCAN's, corrected by a fit to HSE06's own levels at 41 k-points. Near the edges the fit misses a point that is left out of it by about 3 meV, on average.", "The bands have a gap of 2.78 eV, against a gap of 2.19 eV in r²SCAN with spin–orbit coupling.", "Within 0.3 eV of their bottom, the conduction bands have minima at Γ (one valley) and at a point near k = (0.28, 1, −0.3) (2 valleys, 0.26 eV higher). Here k is in the reciprocal axes of the conventional cell. Valleys with a barrier of under 15 meV between them count as one.", "The highest power factor is sought among the dopings of 10¹⁷ to 10²¹ per cm³ that give the coefficient the carriers' own sign, and leave the Fermi level within 0.5 eV of the gap. At 300, 600 and 900 K it is still rising at one of those limits. At 300 and 600 K its coefficient is under 100 μV/K in size, so the carriers' own conduction of heat would leave a poor thermoelectric."]}, "run_times": {"this_property": ["r²SCAN single point, 2 runs (10 atoms): 10 s (48 k-points) and 18 s (180 k-points) on 4 vCPUs (AMD EPYC).", "r²SCAN single point with band energies (10 atoms, 48 k-points, bands at 98 k-points): 8 s on 16 vCPUs (AMD EPYC).", "r²SCAN single point with band energies, 3 runs (10 atoms, 48 k-points): from 10 s (bands at 33 k-points) to 13 s (bands at 27 k-points) on 4 vCPUs (AMD EPYC), summing to 33 s.", "r²SCAN+SOC single point with band energies, 4 runs (10 atoms, 48 k-points): from 7 s (bands at 10 k-points) to 36 s (bands at 135 k-points) on 16 vCPUs, summing to 82 s.", "Gaussian-process model of a hybrid's correction to the bands, 3 runs: 2 s each on 4 vCPUs (Intel Xeon), summing to 6 s.", "HSE06+SOC single point with band energies, 2 runs (10 atoms, 3×3×3 k-mesh, light settings): 74 s (bands at 18 k-points) and 96 s (bands at 13 k-points) on 16 vCPUs.", "BoltzTraP2, band interpolation and Boltzmann transport (10 atoms, 9 bands, 294 irreducible k-points): 6 s on 4 vCPUs (Intel Xeon).", "BoltzTraP2, band interpolation and search for valleys (10 atoms, 9 bands, 294 irreducible k-points): 3 s on 4 vCPUs (Intel Xeon).", "Together these used 74 vCPU-minutes."]}}